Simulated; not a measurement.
{"formula": "TmOI", "space_group": "P4/nmm", "property": "point defect", "of": {"defect": "O on I's site"}, "method": {"name": "HSE06 supercell at one k-point, with the atoms held where r²SCAN+rVV10 left them after a search in PBEsol, and corrected for its size", "program": "VASP 6.6.1, with our DFT code for the band gap and the permittivities, and pydefect 0.10.1 for the correction"}, "notes": ["Charges from +1 to −1 were calculated, in a supercell of 48 atoms whose images lie 10.9 Å apart. There, at one mean-value k-point, away from Γ, VASP relaxed ten defect structures with PBEsol, and then, with r²SCAN+rVV10, the best at each charge that the defect held. A relaxation stops, often at its first step in the second functional, once it is predicted to gain under 4 meV more in the first or 8 meV in the second, and that gain is counted. One that runs out of steps may have up to 50 meV left. The size correction (after Kumagai and Oba) uses a static permittivity of 5.8 to 15.6 by axis.", "The remaining notes are on the crystal's structure and ground state.", "Tm is calculated as trivalent, with its 4f electrons held in the core, so their moment and levels are left out. Its PAW file is pslibrary's, regenerated with an added f projector that was set by agreement with VASP.", "Tm's empty 4f level may really lie below the conduction band, and narrow the gap.", "The gap in r²SCAN+rVV10 is usually too narrow, unless a real 4f level lies inside it.", "With spin–orbit coupling a gap in r²SCAN+rVV10 is usually too narrow, so it needn't be nearer the real one than the gap without.", "The ground state's values with spin–orbit coupling are our DFT code's without it, plus the changes that VASP finds in r²SCAN, since our DFT code can't add it with our PAW files that hold 4f electrons in the core."], "caution": "Some of these results are doubtful; see the notes after them.", "values": {"host_band_gap_eV": 4.27, "stable_charges": [1, -1], "transition_levels": [{"charges": "+1/-1", "above_valence_band_eV": 1.25, "below_conduction_band_eV": 3.02}]}, "structure": {"origin_choice": 2, "cell": {"a": 3.85, "c": 9.156}, "sites": [["Tm", "2c", 0.25, 0.25, 0.1155], ["O", "2a", 0.75, 0.25, 0], ["I", "2c", 0.25, 0.25, 0.6786]], "relaxed_in": "r²SCAN+rVV10", "starting_structure": "a measured one from the Crystallography Open Database"}, "ground_state": {"method": "r²SCAN+rVV10", "program": "our DFT code", "energy_above_hull_meV_per_atom": 0, "magnetic_order_without_4f_moments": "none"}, "notes_on_the_results": {"notes": ["VASP then ran HSE06 on three of the defect's structures and on the perfect cell, with the atoms held. Those are the states that were stable in r²SCAN or might become so, and the hybrid hasn't tested any other charge. The valence-band top is the perfect cell's highest level, moved by r²SCAN's step from its k-point to the true top, and the gap of 4.3 eV is HSE06's by our DFT code. These values leave out spin–orbit coupling, which narrows the ground state's gap by 0.22 eV. The 4f electrons of Tm are held in the core, so any band edge, level or trapping that they would bring is left out.", "As the Fermi level rises through the gap, the defect's charge goes from +1 to −1. (+1/−1) lies 1.25 eV above the valence-band top and 3.02 eV below the conduction-band bottom. It takes more than one electron at once (negative U), and there the charge 0 lies 0.29 eV higher.", "Counting from the valence-band top, the study from r²SCAN+rVV10's energies, in the same gap, has (+1/−1) at 1.11 eV.", "At a charge of −1, it has 5 Tm at 2.17 to 3.13 Å, 4 O at 2.50 to 2.99 Å and 3 I at 3.57 to 3.89 Å, where I had 5 Tm at 3.31 to 4.00 Å, 4 O at 3.52 Å and 4 I at 3.85 Å (of which 1 I is now 4.21 Å away), and lies 1.4 Å off the site. At a charge of +1, it has 1 I at 1.97 Å, 2 Tm at 2.33 Å and 1 O at 2.62 Å, where I had 5 Tm at 3.31 to 4.00 Å, 4 O at 3.52 Å and 4 I at 3.85 Å (of which 3 Tm are now 4.27 to 4.97 Å away, 3 O are now 3.86 to 4.93 Å away and 3 I are now 4.32 to 5.96 Å away), and lies 2.4 Å off the site.", "At a charge of +1 it has moved so far that it is really an interstitial beside a vacancy. Only the nearest neighbours are listed, so longer bonds may be left out.", "HSE06 often makes so wide a gap too narrow, by a few tenths of an eV or, in the widest, by over 2 eV, so levels may lie further from one edge or both than is given, and one just inside the true gap may be missed.", "The remaining notes are on the crystal's structure and ground state.", "Learned potentials relaxed some other structures of this formula and put them higher, and DFT didn't calculate them, so one may still be lower.", "The ground state's band edges weren't searched for again with spin–orbit coupling, so its gap with that may be too wide."], "on_the_method": {"known_error": "This sort of defect wasn't checked systematically, but donors' levels deeper than 0.1 eV were 0.3 eV from measured ones on average, and anion vacancies' 0.5 eV."}}, "run_times": {"this_property": ["Our DFT code, r²SCAN single point, 2 runs (6 atoms): 8 s (294 k-points) and 10 s (72 k-points) on 4 vCPUs (Intel Xeon).", "Our DFT code, r²SCAN single point with band energies, 3 runs (6 atoms): from 6 s (72 k-points, bands at 13 k-points) to 8 s (72 k-points, bands at 65 k-points) on 4 vCPUs (Intel Xeon), summing to 20 s.", "Our DFT code, HSE06 single point with band energies (6 atoms, 36 k-points, bands at 1 k-point): 10 s on 16 vCPUs (AMD EPYC).", "Our DFT code, r²SCAN DFPT Γ-point phonons, permittivity and Born charges with their ground state (6 atoms, 72 k-points, 480-point k-mesh for the field's response in a reduced basis, 1,536-point k-mesh for the sum of the electric susceptibility): 11 min on 4 vCPUs (Intel Xeon).", "pydefect, finite-size charge corrections, 11 runs: 1 to 2 s each on 4 vCPUs, summing to 21 s.", "Its runs, timed or not, include those on the perfect crystal, and the semilocal search for the defect's structures."]}}